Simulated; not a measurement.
{"formula": "Bi12TiO20", "space_group": "I23", "property": "relaxed structure and ground state", "method": {"name": "B3LYP", "program": "dft", "in_general": "The crystal is relaxed with density functional theory in a plane-wave PAW code, using B3LYP, a hybrid functional that was fitted to molecules, with a fifth of exact exchange, with spin. DFT starts from a learned potential's guess (PET-MAD or PET-OMat) where that lies near the starting structure, and from the starting structure too where the guess goes far. A few collinear magnetic orders are tried wherever a moment survives, and the relaxation keeps the starting symmetry unless such an order lowers it. All this is at 0 K, for perfectly ordered crystals, without zero-point energy, spin–orbit coupling, a Hubbard U or long-range dispersion forces. Here r²SCAN relaxes each crystal first and searches its magnetic orders. B3LYP then relaxes it again on a coarser k-mesh, and its energy is corrected to the usual mesh by the change that r²SCAN shows between the two. In HSE06, where we tested it, that leaves an error of about 2 meV per atom in an insulator, and up to 20 in a metal. Where both functionals give a crystal no moments and a gap of over 0.15 eV, and r²SCAN shows that the coarser mesh displaces its structure, that is corrected in the same way.", "caveats": ["Spin–orbit coupling, which is left out, may narrow this gap. In our tests on 266 insulators with bismuth, pooled over methods from PBE and r²SCAN to hybrids and G₀W₀, it took 0.45 eV off the gap in the median, and up to 1.7."]}, "values": {"volume_Å3_per_atom": 17.16, "density_g_per_cm3": 8.43, "formation_energy_eV_per_atom": -1.39, "band_gap_eV": 4.09, "least_direct_gap_eV": 4.38, "magnetic_order": "none"}, "structure": {"cell": {"a": 10.423}, "sites": [["Bi", "24f", 0.0183, 0.1789, 0.3177], ["Ti", "2a", 0, 0, 0], ["O", "8c", 0.1923, 0.1923, 0.1923], ["O", "8c", 0.3984, 0.3984, 0.3984], ["O", "24f", 0.0128, 0.3668, 0.7384]], "relaxed_in": "B3LYP", "starting_structure": "a calculated one from the Materials Project", "before_relaxation": {"space_group": "I23", "cell": {"a": 10.18}, "sites": [["Bi", "24f", 0.0148, 0.1766, 0.3195], ["Ti", "2a", 0, 0, 0], ["O", "8c", 0.1941, 0.1941, 0.1941], ["O", "8c", 0.3961, 0.3961, 0.3961], ["O", "24f", 0.0114, 0.3679, 0.7515]]}}, "notes_on_the_results": {"notes": ["Relaxed Bi₁₂TiO₂₀: space group I23, 33 atoms in the primitive cell, 17.16 Å³ per atom, 8.43 g/cm³", "Neighbours: Bi has 5 O (3 at 2.07 to 2.24 and 2 at 2.65 to 2.70 Å). Ti has 4 O at 1.83 Å [TiO₄ tetrahedron]. O1 has 3 Bi at 2.24 Å. O2 has 1 Ti at 1.83 Å and 3 Bi at 2.70 Å. O3 has 3 Bi (1 at 2.07, 1 at 2.22 and 1 at 2.65 Å, the nearest two 124° apart). The shortest Bi–Bi distance is 3.75 Å and Bi–Ti 3.80 Å.", "Formation energy: −1.390 eV per atom, from rhombohedral Bi (space group R-3m), hcp Ti (space group P6_3/mmc) and O₂ molecules.", "Magnetism: no moments.", "r²SCAN had relaxed the crystal to 16.16 Å³ per atom.", "Band gap (B3LYP): 4.09 eV, indirect, from Γ to H. The least direct gap is 4.38 eV, at a point near k = (0.53, 0, 0). Spin–orbit coupling, which is left out, may narrow this gap. In our tests on 266 insulators with bismuth, pooled over methods from PBE and r²SCAN to hybrids and G₀W₀, it took 0.45 eV off the gap in the median, and up to 1.7. On this structure r²SCAN's gap is 2.98 eV, and its least direct gap is 3.27 eV. Here k is in the reciprocal axes of the conventional cell."]}, "run_times": {"this_calculation": ["The learned potential PET-MAD, first guess at the structure, which DFT may not use (33 atoms): 13 s on 4 vCPUs (AMD EPYC).", "r²SCAN single point, 3 runs (33 atoms): from 13 s (3×3×3 k-mesh) to 33 s (3×3×3 k-mesh, spin-polarised) on 4 vCPUs (AMD EPYC), summing to 66 s.", "r²SCAN relaxation, 2 runs (33 atoms): 12 s (3×3×3 k-mesh, 6 steps) and 15 s (5×5×5 k-mesh, 2 steps) on 16 vCPUs (AMD EPYC).", "B3LYP relaxation (33 atoms, 3×3×3 k-mesh, 7 steps): 5.8 min on 16 vCPUs (Intel Xeon).", "r²SCAN single point with band energies, 2 runs (33 atoms, 3×3×3 k-mesh): 44 s (bands at 33 k-points) and 50 s (bands at 25 k-points) on 16 vCPUs (Intel Xeon).", "B3LYP single point with band energies (33 atoms, 3×3×3 k-mesh, bands at 2 k-points): 80 s on 32 vCPUs (AMD EPYC).", "Together these used 2.9 vCPU-hours."]}}